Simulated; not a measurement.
{"material": "monolayer ZrS₃ on NiSi₂(110)", "family": "contacts to monolayer semiconductors", "design": {"channel": "ZrS3", "contact": "NiSi2", "face": "(110)"}, "system": "monolayer ZrS₃ on NiSi₂(110)", "channel": "ZrS₃", "contact": "NiSi₂", "contact_structure": "fluorite", "contact_face": "(110)", "method": "One unstrained sheet on a slab of the contact, relaxed in r²SCAN+rVV10 by our DFT code, with 0.1 eV of Gaussian smearing, from a structure that the learned potential PET-MAD had chosen and relaxed. The free sheet's HSE06 band edges, with spin–orbit shifts from r²SCAN in VASP, are placed by the electrostatic potential at the sheet's innermost atoms. The values are the cells' weighted mean.", "check_against_measurements": {"summary": "Against published spectra of 18 monolayers on clean conductors (such as those of Bruix et al.), hole barriers were 0.20 eV off (root mean square, and 0.64 at worst), and the change from one channel to another 0.13 eV off, while three monolayer transistors' electron barriers (Xing et al. and Liu et al.) were 0.16 to 0.63 eV under the calculated ones. The change from one contact to another is much less sure: in those spectra it was 0.23 eV off, no better than predicting no change (0.20), and in devices, mostly of thicker flakes that were calculated as one sheet, it was 0.34 eV off against 0.42, a gain that rests on one laboratory's series, with only 5 of 14 large calculated changes measured at half their size or more. One more measured contact gave no result, as its relaxation didn't settle. A later comparison, with one spectrum each of MoSSe, WSSe, PtTe₂, phosphorene, arsenene and PbI₂ (such as that of Sakano et al.), was worse: their hole barriers were 0.38 eV off (0.73 for phosphorene), and a change of channel 0.41 eV, against 0.73 for predicting none. Beyond those, only the dichalcogenides of Mo and W, PtSe₂, InSe and GaSe were compared. The other properties, the metallic compounds and most of the other contacts weren't.", "properties": {"electron barrier": {"bar": "missed, with an error of 0.23 eV in a change of contact in spectra, against 0.20 for predicting no change, though it met the bar in devices and, over all the spectra, for a change of channel", "least_change_taken_as_resolved": "0.45 eV"}, "hole barrier": {"bar": "missed, with an error of 0.23 eV in a change of contact in spectra, against 0.20 for predicting no change, though it met the bar in devices and, over all the spectra, for a change of channel", "least_change_taken_as_resolved": "0.45 eV"}}, "failed": {"a barrier's change between two contacts, against spectra": "an error in a change of 0.23 eV, against a bar of 0.40 and 0.20 for predicting no change, though it beat that against devices"}}, "limits": "This is an ideal, clean and static contact to an undoped sheet, unlike a metal that is evaporated straight onto one. The free sheet's edges are moved rigidly, which leaves out the contact's screening of the gap and the mixing of their states. Barriers read from transistors can be far lower. Only pure Fe, Co and Ni have spin, and no charge density wave is looked for, though a contact's free top layer can relax into one. The sheet can shift one thin slab's work function by up to about 0.3 eV.", "definitions": "The electron barrier is the sheet's conduction edge less the Fermi level, and the hole barrier the Fermi level less its valence edge. The spacing is between the two facing planes of atoms. The work of separation parts the two without letting either relax.", "free_sheet": {"structure": "ZrSe₃ type", "lattice_A": [3.635, 5.155], "ionisation_energy_eV": 6.634, "electron_affinity_eV": 4.61}, "values": {"electron_barrier_eV": 0.024, "hole_barrier_eV": 2.0, "work_function_of_slab_underside_eV": 4.733, "vacuum_level_change_on_adding_sheet_eV": -0.024, "rigid_work_of_separation_J_per_m2": 0.616, "spacing_between_outer_planes_A": 2.751}, "cells": [{"contact_thickness": "5 planes", "contact_strains": [-0.041, -0.0438], "area_A2": 18.74, "weight": 0.5, "values": {"electron_barrier_eV": 0.04, "hole_barrier_eV": 1.984, "work_function_of_slab_underside_eV": 4.883, "vacuum_level_change_on_adding_sheet_eV": -0.166, "rigid_work_of_separation_J_per_m2": 0.555, "spacing_between_outer_planes_A": 2.793}, "largest_force_eV_per_A": 0.008, "structure_from_learned_potential": {"cell_A": [[3.635, 0.0, 0.0], [0.0, 5.155, 0.0], [0.0, 0.0, 30.616]], "symbols": ["Zr", "Zr", "S", "S", "S", "S", "S", "S", "Si", "Si", "Ni", "Si", "Si", "Ni", "Si", "Si", "Ni", "Si", "Si", "Ni", "Si", "Si", "Ni"], "positions_A": [[1.819, -0.116, 22.061], [3.632, 2.436, 19.291], [1.819, 1.529, 17.505], [3.634, 0.919, 23.616], [1.811, 3.572, 17.818], [3.636, 4.002, 23.616], [1.817, 2.452, 21.13], [3.636, 5.034, 20.164], [0.002, -0.132, 14.904], [3.636, 2.677, 14.855], [1.818, 1.271, 14.959], [1.817, 2.577, 13.009], [1.817, 5.155, 13.009], [0.0, 3.866, 12.822], [3.635, 5.155, 10.957], [0.0, 2.577, 10.957], [1.817, 1.289, 11.021], [1.817, 2.577, 9.008], [1.817, 5.155, 9.008], [3.635, 3.866, 9.089], [0.0, 5.155, 7.0], [0.0, 2.577, 7.0], [1.817, 1.289, 7.167]]}, "structure_after_dft": {"cell_A": [[3.635, 0.0, 0.0], [0.0, 5.155, 0.0], [0.0, 0.0, 30.616]], "symbols": ["Zr", "Zr", "S", "S", "S", "S", "S", "S", "Si", "Si", "Ni", "Si", "Si", "Ni", "Si", "Si", "Ni", "Si", "Si", "Ni", "Si", "Si", "Ni"], "positions_A": [[1.817, -0.119, 22.051], [3.635, 2.45, 19.294], [1.818, 1.539, 17.539], [3.635, 0.914, 23.619], [1.817, 3.592, 17.841], [3.635, 3.997, 23.618], [1.817, 2.448, 21.155], [3.635, 5.039, 20.171], [0.0, -0.131, 14.892], [3.635, 2.673, 14.838], [1.818, 1.278, 14.958], [1.817, 2.577, 12.983], [1.817, 5.155, 12.983], [0.0, 3.866, 12.829], [3.635, 5.155, 10.95], [0.0, 2.577, 10.95], [1.817, 1.289, 11.0], [1.817, 2.577, 8.995], [1.817, 5.155, 8.995], [3.635, 3.866, 9.067], [0.0, 5.155, 7.041], [0.0, 2.577, 7.041], [1.817, 1.289, 7.144]]}}, {"contact_thickness": "6 planes", "contact_strains": [-0.041, -0.0438], "area_A2": 18.74, "weight": 0.5, "values": {"electron_barrier_eV": 0.009, "hole_barrier_eV": 2.015, "work_function_of_slab_underside_eV": 4.583, "vacuum_level_change_on_adding_sheet_eV": 0.118, "rigid_work_of_separation_J_per_m2": 0.676, "spacing_between_outer_planes_A": 2.709}, "largest_force_eV_per_A": 0.017, "structure_from_learned_potential": {"cell_A": [[3.635, 0.0, 0.0], [0.0, 5.155, 0.0], [0.0, 0.0, 32.526]], "symbols": ["Zr", "Zr", "S", "S", "S", "S", "S", "S", "Si", "Si", "Ni", "Si", "Si", "Ni", "Si", "Si", "Ni", "Si", "Si", "Ni", "Si", "Si", "Ni", "Si", "Si", "Ni"], "positions_A": [[1.82, -0.116, 23.971], [3.634, 2.434, 21.199], [1.821, 1.529, 19.407], [3.635, 0.92, 25.523], [1.812, 3.571, 19.726], [3.636, 4.002, 25.526], [1.819, 2.452, 23.038], [3.638, 5.034, 22.072], [0.003, -0.136, 16.82], [3.637, 2.677, 16.768], [1.819, 1.269, 16.894], [1.817, 2.577, 14.948], [1.817, 5.155, 14.948], [0.0, 3.866, 14.723], [3.635, 5.155, 12.868], [0.0, 2.577, 12.868], [1.817, 1.289, 12.96], [1.817, 2.577, 10.987], [1.817, 5.155, 10.987], [3.635, 3.866, 10.932], [0.0, 5.155, 8.956], [0.0, 2.577, 8.956], [1.817, 1.289, 9.126], [1.817, 2.577, 7.0], [1.817, 5.155, 7.0], [0.0, 3.866, 7.119]]}, "structure_after_dft": {"cell_A": [[3.635, 0.0, 0.0], [0.0, 5.155, 0.0], [0.0, 0.0, 32.526]], "symbols": ["Zr", "Zr", "S", "S", "S", "S", "S", "S", "Si", "Si", "Ni", "Si", "Si", "Ni", "Si", "Si", "Ni", "Si", "Si", "Ni", "Si", "Si", "Ni", "Si", "Si", "Ni"], "positions_A": [[1.819, -0.125, 23.912], [3.636, 2.443, 21.156], [1.818, 1.543, 19.383], [3.636, 0.907, 25.48], [1.818, 3.597, 19.713], [3.636, 3.99, 25.478], [1.819, 2.44, 23.016], [3.636, 5.034, 22.031], [-0.0, -0.126, 16.82], [3.635, 2.666, 16.76], [1.817, 1.277, 16.937], [1.817, 2.577, 14.96], [1.817, 5.155, 14.96], [0.0, 3.866, 14.732], [3.635, 5.155, 12.873], [0.0, 2.577, 12.873], [1.817, 1.289, 12.986], [1.817, 2.577, 11.014], [1.817, 5.155, 11.014], [3.635, 3.866, 10.911], [0.0, 5.155, 8.968], [0.0, 2.577, 8.968], [1.817, 1.289, 9.137], [1.817, 2.577, 7.082], [1.817, 5.155, 7.082], [0.0, 3.866, 7.107]]}}], "notes_on_the_results": {"notes": ["in the slab's own method the sheet's conduction edge lies at −0.19 eV from the Fermi level, so with 0.1 eV of smearing electrons enter that band and hold the Fermi level there; the electron barrier uses HSE06's edge with its spin–orbit shift, which lies at +0.21 eV from that one"]}, "run_times": ["starting structure from the learned potential PET-MAD, 2 runs (23 to 26 atoms): 26 to 27 s each on 16 vCPUs (Intel Xeon).", "r²SCAN+rVV10 relaxation in our DFT code, 2 runs (23 to 26 atoms): 53 to 71 s each on 16 vCPUs (AMD EPYC, Intel Xeon).", "r²SCAN+rVV10 single point in our DFT code, 2 runs (23 to 26 atoms): 60 to 69 s each on 16 vCPUs (Intel Xeon).", "r²SCAN+rVV10 single points on the whole and its two parts in our DFT code, 2 runs (23 to 26 atoms): 53 to 54 s each on 16 vCPUs (AMD EPYC, Intel Xeon)."]}